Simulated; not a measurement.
{"fragment": "Mo((CH3)3CN)2(N(CH3)2)2", "formula": "MoC12H30N4", "covered_by": "Si*, 9 in the cell, or 5.4 a nm²", "face": "Mo(321)", "about": "Part of a network of reactions for the thermal atomic layer deposition of Mo on itself. The slab was cut from the crystal at rev-vdW-DF2's lattice (a = 3.149 Å), and is 8.2 Å thick, with its lowest 45% of atoms held. It has narrow (110) terraces, between close-packed steps. In rev-vdW-DF2's tests of this slab with Cl, CO and an adatom, a finer k-mesh than the energies' moved an energy of adsorption by up to 0.02 eV (0.9%), a wider cell (where the site was the same) by 0.010 eV (0.5%), and more held layers by 0.007 eV (0.4%), where the percentages are of those energies' mean size.", "method": "Plane-wave PAW DFT in our DFT code. rev-vdW-DF2 made the structures and vibrations, from starts that learned potentials proposed, and r²SCAN+rVV10, optB88-vdW and RPBE are single points on those structures. optB88-vdW is close kin to rev-vdW-DF2, so their agreement shows little. RPBE has no dispersion, so it binds large fragments too weakly, to the slab and to each other. A star marks what is adsorbed. Energies are electronic, with no zero-point energy unless they say so. PET-MAD ran with D3 dispersion. The slab is Mo99, with its lowest 45 atoms held, in a cell of 1.67 nm² by 30 Å, with a dipole correction. Its k-mesh is 2×2 shifted for structures and 2×2 shifted for energies, which are extrapolated from a Gaussian smearing of 0.2 eV. Each energy had a search for lower electronic states. rev-vdW-DF2's also tested for a magnet, and the other methods have spin only where it found one. In a bond or a structure the slab's atoms are marked (s) and the layer's (l), and z is from the slab's highest atom under the layer alone. Atoms count as bonded within 1.22 times the sum of their covalent radii plus 0.1 Å, and hollows of different stacking aren't told apart. Wavenumbers are with the slab held still, so by the reduced mass the stretch of a bond to one of its atoms is too low, by up to about half where that atom is much the lighter. The layer is held still too, so the stretch of a heavy atom's bond to one of its light atoms can be several times too low. The layer serves as the surface. Its atoms stay near their places in the lowest arrangement found in which all touch the slab, and none of the slab's moves by over about 1.8 Å. Each energy is taken against that layer alone. Whatever the equation names is added to the whole layer. Whether such a layer would form, or last at a process's temperature, isn't tested here.", "the_layer_alone_in_rev-vdW-DF2": {"copies_by_their_bonds": {"Si to 6 Mo": 9}, "contacts_of_bonding_length_between_copies": {"Si–Si": 9}}, "known_errors": ["Against 9 binding energies of H, O and small molecules on Ru, Rh and Ir, derived from measurements, the mean absolute error was 0.33 eV (29% of the mean size) in rev-vdW-DF2, 0.49 (43%) in r²SCAN+rVV10, 0.33 (29%) in optB88-vdW and 0.29 (25%) in RPBE. In rev-vdW-DF2, all of them were too strong. RPBE's error is mostly that of NH₃ and two alkanes, which it binds too weakly or not at all. In rev-vdW-DF2, 7 differences between them of over 0.2 eV (0.61 on average) were 25% off, and 100% had the right sign. So rev-vdW-DF2 missed our pass mark (0.2 eV and 25%, with differences under 50% off and 85% right in sign). Trends between faces are barely tested. No measured case had a halogen, a precursor or a large ligand, or was on Mo or a compound.", "In all 26 whole reactions that were checked against tabulated enthalpies (of metal halides, carbonyls and RuO₄), all four methods put the way from the gaseous precursor to the film too far uphill, by a mean 1.6 to 1.9 eV a molecule (47% to 57% of the mean size). Their spread doesn't show this error, and how it's shared among the steps is unknown.", "That check is of clean faces. Among spectators only two values were checked, water's binding among O on Ru and CO's barrier to burning among O on Rh (with 0.44 of a layer, against the measured 0.5), and the mean absolute error was 0.18 eV (20% of the mean size) in rev-vdW-DF2, 0.33 (37%) in r²SCAN+rVV10, 0.18 (21%) in optB88-vdW and 0.27 (30%) in RPBE. These are too few for a pass.", "A lower arrangement may exist. A fragment that is no step's reactant has seldom had such a start.", "Of 161 random states and tops on covered faces, a search twice as long from another seed found one lower by over 0.1 eV for 29 (18%), by 1.12 eV at most, and only a higher one for 25. It found one for 1 of the 2 that had none.", "In 14 random cases with no spin in the narrower cells, VASP's r²SCAN+rVV10 gave the saddles' heights over their two ends within 0.008 eV of this program's on average (1.0% of their mean size), and 0.04 eV at worst."], "search": "The learned potential PET-MAD relaxed 112 starts, and then 96 changes to the lowest. The starts brought the free molecule down onto the layer, and as that could bond its centre to the surface, 72 more were docked. Another learned potential relaxed the lowest again, with more starts. DFT relaxed 3 of the proposed structures.", "reaction": "Mo((CH3)3CN)2(N(CH3)2)2(g) → Mo((CH3)3CN)2(N(CH3)2)2*", "its_energy_eV": {"covered": {"rev-vdW-DF2": -2.89, "r²SCAN+rVV10": -3.35, "optB88-vdW": -2.93, "RPBE": 1.16, "range": "4.51 eV, 175% of their mean size (0.46 eV without RPBE)", "signs": "differ, but only by RPBE's"}, "clean": {"rev-vdW-DF2": -4.97, "r²SCAN+rVV10": -5.71, "optB88-vdW": -4.96, "RPBE": -0.73}}, "rise_from_the_clean_face_eV": {"rev-vdW-DF2": 2.08, "r²SCAN+rVV10": 2.36, "optB88-vdW": 2.03, "RPBE": 1.89, "range": "0.47 eV, 22% of their mean size (0.33 eV without RPBE)", "signs": "agree"}, "in_rev-vdW-DF2": {"bonded": "Mo to 3 Mo and 2 Si; N to 1 Si (×2); N to 1 Mo (×2)", "bonded_on_the_clean_face": "Mo to 5 Mo; N to 1 Mo (×4); C to 1 Mo; H to 1 Mo", "bonds_to_the_slab_Å": {"Mo1–Mo(s)": [2.59, 3.06, 3.07], "Mo1–Si(l)": [2.91, 3.1], "N15–Si(l)": [1.79], "N29–Mo(s)": [2.08], "N34–Si(l)": [1.87], "N43–Mo(s)": [2.2]}, "own_bonds_Å": {"C2–C6": 1.53, "C6–C7": 1.55, "C6–C11": 1.55, "Mo1–N15": 2.06, "C6–N15": 1.51, "C16–C20": 1.55, "C20–C21": 1.54, "C20–C25": 1.56, "Mo1–N29": 1.98, "C20–N29": 1.51, "Mo1–N34": 2.39, "C30–N34": 1.47, "N34–C35": 1.47, "Mo1–N43": 2.21, "C39–N43": 1.46, "N43–C44": 1.47}, "bader_charge_e": -1.85, "bader_charges_e": {"Mo1": 1.3, "C2": 0.03, "C6": 0.34, "C7": 0.01, "C11": 0.01, "N15": -1.46, "C16": 0.02, "C20": 0.32, "C21": 0.02, "C25": 0.01, "N29": -1.09, "C30": 0.3, "N34": -1.35, "C35": 0.29, "C39": 0.27, "N43": -1.09, "C44": 0.3}, "work_function_eV": {"the_layer_alone": 4.75, "with_it": 3.58}, "structure_Å": "Mo1 0.00 0.00 2.01; C2 -0.79 -1.62 5.00; H3 -1.03 -2.11 5.95; H4 0.21 -1.17 5.09; H5 -1.52 -0.81 4.84; C6 -0.84 -2.64 3.85; C7 -2.25 -3.28 3.81; H8 -3.04 -2.63 3.42; H9 -2.25 -4.20 3.22; H10 -2.53 -3.56 4.84; C11 0.07 -3.84 4.20; H12 1.02 -3.55 4.66; H13 0.28 -4.45 3.31; H14 -0.45 -4.48 4.92; N15 -0.48 -1.93 2.57; C16 0.04 3.93 3.82; H17 0.10 4.66 3.00; H18 0.45 4.41 4.72; H19 -1.01 3.71 4.03; C20 0.90 2.68 3.54; C21 0.76 1.79 4.79; H22 1.29 2.25 5.64; H23 -0.30 1.69 5.07; H24 1.16 0.78 4.64; C25 2.36 3.22 3.39; H26 2.40 4.29 3.63; H27 2.72 3.11 2.35; H28 3.07 2.70 4.03; N29 0.51 1.89 2.31; C30 2.43 -1.98 3.35; H31 2.12 -1.80 4.39; H32 3.50 -2.24 3.35; H33 1.88 -2.84 2.94; N34 2.20 -0.78 2.53; C35 3.13 0.23 3.05; H36 4.17 -0.14 3.02; H37 2.90 0.44 4.11; H38 3.07 1.15 2.46; C39 -3.14 -0.43 2.44; H40 -2.93 -1.35 1.89; H41 -4.17 -0.02 2.19; H42 -3.25 -0.67 3.51; N43 -2.12 0.59 2.23; C44 -2.39 1.64 3.22; H45 -3.46 1.92 3.18; H46 -1.81 2.53 2.99; H47 -2.17 1.28 4.24; Mo(s) 0.00 -0.46 -0.54; Mo(s) -2.07 1.24 0.13; Mo(s) 0.36 2.54 0.33; Si(l) -0.24 -2.70 0.97; Si(l) 2.55 -1.22 0.74"}, "doubts": ["Some of these results are doubtful; see the notes after them."], "notes_on_the_results": {"doubts": ["In rev-vdW-DF2 3 of 7 starts of Mo((CH3)3CN)2(N(CH3)2)2* on the clean face didn't stay as they were. The lowest of those became Mo((CH3)3CN)2(N(CH3)2)* + N(CH3)2*, 1.67 eV below the given state, which may be short-lived."]}, "run_times": ["a search for a fragment's layers with the learned potential PET-MAD (139 atoms): 3,934 s on 16 vCPUs (Intel Xeon).", "anneals by molecular dynamics, and relaxations with a learned potential, and not DFT (108 atoms): 83 s on one shared H100.", "relaxations with a learned potential, and not DFT, 2 runs (108 to 155 atoms): 2 to 65 s each on one shared H100.", "rev-vdW-DF2 relaxation of a slab in our DFT code, 5 runs (108 to 155 atoms): 119 to 1,084 s each on 16 vCPUs (AMD EPYC, Intel Xeon).", "rev-vdW-DF2 single point on a slab in our DFT code, with a search for lower electronic states, 5 runs (108 to 155 atoms): 91 to 2,546 s each on 16 vCPUs (AMD EPYC, Intel Xeon).", "a search for a fragment's poses with the learned potential PET-MAD (155 atoms): 2,827 s on 16 vCPUs (AMD EPYC).", "r²SCAN+rVV10 single point on a slab in our DFT code, with a search for lower electronic states, 2 runs (108 to 155 atoms): 336 to 364 s each on 16 vCPUs (AMD EPYC).", "optB88-vdW single point on a slab in our DFT code, with a search for lower electronic states, 2 runs (108 to 155 atoms): 99 to 104 s each on 16 vCPUs (AMD EPYC, Intel Xeon).", "RPBE single point on a slab in our DFT code, with a search for lower electronic states, 2 runs (108 to 155 atoms): 66 to 188 s each on 16 vCPUs (Intel Xeon).", "rev-vdW-DF2 force constants of an adsorbate by finite differences in our DFT code, 8 runs (155 atoms): 1,571 to 5,718 s each on 16 vCPUs (AMD EPYC, Intel Xeon)."]}